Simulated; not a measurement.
{"material": "amorphous La₄₄Ta₂₅Si₂₁Hf₁₀ oxide", "nominal_atomic_percent": {"Hf": 3.44, "La": 15.15, "O": 65.58, "Si": 7.23, "Ta": 8.61}, "how_its_cells_were_made": "The learned potential PET-MAD-S 1.6 cooled 6 melts of about 101 atoms (starting temperature 3700 to 4500 K) at 82 to 99 K/ps, with its pressure corrected to DFT's, to 45% of their starting temperature, and then to 300 K in a few ps. VASP, in r²SCAN+rVV10 without spin, then relaxed each glass's atoms and volume at 0 K. Springs kept the hot anions from pairing. So fast a quench leaves more disorder than a real glass has, and the composition may really crystallise or unmix.", "cells": 6, "density": {"method": "The volume that VASP's r²SCAN+rVV10 gave after the learned potential's quench.", "known_error": "It was 4% from the measured density (root mean square) in 45 oxide glasses and dense films.", "g_per_cm3": 6.29}, "thermal_conductivity": {"method": "Calculated by the harmonic theory of Allen and Feldman, in r²SCAN+rVV10 without spin, by our plane-wave PAW DFT code. That relaxed each cell's atoms again at its volume, to 0.003 eV/Å, and found its force constants by perturbation theory, at 500 eV and Γ. They were interpolated to 4×4×4 wavevectors, with the long-ranged forces of the Born charges. A mode's diffusivity sums its couplings to the others by the heat flux, and we gave that sum's delta function a Gaussian's standard deviation of 0.96 to 1.1 meV, which is four spacings of the lower half of the modes. The modes have Bose–Einstein statistics, and the structure is frozen at every temperature. Anharmonicity, the long free paths of sound waves, any electrons' heat and a film's interfaces are left out.", "known_error": "It usually reads low, and it failed its check on films. For about 55 bulk oxide glasses at room temperature, it gave a median 0.8 of the measured value, and 0.65 to 1.1 for eight in ten. About a quarter of those were measured as diffusivities, which we multiplied by our own heat capacities. For 19 oxide and nitride films the median was 0.8 too, but that range was 0.5 to 1.6, and it predicted the changes between one laboratory's films no better than assuming none. In–Zn and In–Ga–Zn oxides read 0.45 to 0.75, and no oxide of Hf or Zr could be checked. Other temperatures are nearly unchecked, and the cold values can be much lower still, as Si₃N₄'s was at 100 K.", "numerical_tests": "In tests on three to fourteen oxide cells each, other k-points, a higher cutoff or HSE06 moved the value at 300 K by under 2%. Twice the atoms moved Al₂O₃'s by 2%, and SiO₂'s by −1 ± 8%. VASP's force constants, with our own sum, agreed within 3% in two cells.", "cautions": ["Some of these results are doubtful; see the notes after them."], "at_300_k_w_per_m_k": 0.618, "its_standard_error_over_the_cells": 0.01, "by_cell_at_300_k_w_per_m_k": {"1": 0.632, "2": 0.657, "3": 0.604, "4": 0.614, "5": 0.619, "6": 0.581}, "thermal_diffusivity_at_300_k_mm2_per_s": 0.292, "by_temperature_w_per_m_k": {"100 K": 0.348, "150 K": 0.455, "200 K": 0.529, "250 K": 0.581, "300 K": 0.618, "400 K": 0.665, "500 K": 0.692, "600 K": 0.708}, "notes_on_the_results": {"cautions": ["In cells 1 and 3, some interpolated modes away from Γ are imaginary, and are left out."]}}, "minimum_thermal_conductivity": {"method": "Cahill and Pohl's formula, for comparison, with the speeds of sound from Voigt's averages of VASP's r²SCAN+rVV10 elastic constants. For those a learned potential proposed how the ions follow a strain.", "known_error": "For about 75 oxides and nitrides, the value at 300 K was a median 1.0 times the measured one, and 0.7 to 1.6 for eight in ten. Such cells' Young's moduli average about a fifth under the measured ones, so the speeds are probably a tenth low.", "longitudinal_and_transverse_speeds_km_per_s": [4.26, 2.21], "at_300_k_w_per_m_k": 0.75, "at_high_temperature_w_per_m_k": 0.81}, "thermodynamics": {"method": "Our harmonic sums over the same r²SCAN+rVV10 modes of our DFT code, at constant volume.", "known_error": "They weren't checked against measurements. They leave out anharmonicity, expansion, the glass transition and the configurational entropy.", "heat_capacity_j_per_g_k": {"100 K": 0.157, "150 K": 0.222, "200 K": 0.272, "250 K": 0.309, "300 K": 0.337, "400 K": 0.375, "500 K": 0.397, "600 K": 0.412}, "vibrational_entropy_at_300_k_j_per_k_and_mole_of_atoms": 21.5, "zero_point_energy_mev_per_atom": 69.9}, "vibrations": {"method": "Our sums over the same harmonic r²SCAN+rVV10 modes and Allen–Feldman diffusivities of our DFT code, with the cells pooled. A participation ratio is 1 where all atoms share a mode's energy equally.", "known_error": "They weren't checked against measurements. In four cells of various glasses, VASP's wavenumbers agreed within about 5 cm⁻¹ (root mean square). So small a cell describes the lowest band poorly, and overstates a localised mode's participation ratio.", "columns": ["per cent of the modes", "their mean diffusivity in mm²/s", "per cent of the conductivity at 300 K", "their mean participation ratio at Γ", "per cent of the infrared intensity at Γ, by the Born charges of every cell"], "by_wavenumber_per_cm": {"0 to 100": [12.8, 0.484, 28.1, 0.24, 1.5], "100 to 200": [19.8, 0.311, 27.1, 0.33, 8.0], "200 to 300": [15.7, 0.231, 14.8, 0.36, 14.8], "300 to 400": [13.0, 0.258, 12.3, 0.31, 15.0], "400 to 500": [10.6, 0.241, 8.1, 0.28, 13.1], "500 to 600": [8.6, 0.216, 5.0, 0.21, 11.5], "600 to 700": [4.9, 0.22, 2.4, 0.15, 8.5], "700 to 800": [3.9, 0.166, 1.1, 0.11, 7.8], "800 to 900": [4.6, 0.086, 0.5, 0.1, 7.0], "900 to 1000": [4.5, 0.104, 0.5, 0.08, 9.0], "1000 to 1100": [1.6, 0.116, 0.1, 0.05, 3.6]}}, "dielectric_response": {"method": "Perturbation theory in r²SCAN+rVV10 by our DFT code, on a shifted 2×2×2 mesh, with the ions' part from the harmonic modes at Γ. One soft mode can dominate that part in a cell, so these are medians over every cell.", "known_error": "These weren't themselves checked against measurements. In 356 oxide cells both constants were a median 2% above those of a method in VASP, whose static constant erred by about 25% against measured oxides. That one was 1.6 to 1.8 times too high for five of nine films with much La or Zr, and only 0.4 to 0.6 of the four highest measured constants, those of Nb₂O₅, SrTa₂O₆, LaLuO₃ and a bismuth borate.", "electronic_dielectric_constant": 3.77, "static_dielectric_constant": 17.3, "mean_born_charges_e": {"Hf": 4.7, "La": 4.21, "O": -2.28, "Si": 3.28, "Ta": 5.29}}, "run_times": ["r²SCAN+rVV10 relaxation, perturbation theory with a field and Allen–Feldman sums in our DFT code, 6 runs (99 to 104 atoms): 618 to 1,004 s each on 16 vCPUs (AMD EPYC)."]}